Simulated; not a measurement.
{"formula": "Ca2Pt3CuSn4", "space_group": "P-4m2", "property": "orbital make-up of the electronic states", "method": {"name": "r²SCAN, with Löwdin's projections of the states", "program": "our DFT code", "known_error": "In our tests on 61 crystals, our DFT code and VASP agreed within 0.05 eV on a centre and 1 point on a share nine times in ten, but another choice of orbitals often changes a share by 10 to 60% of itself, and typically moves a centre by 0.1 eV, or by 0.3 for an early metal's d and 0.7 for a metal's p."}, "notes": ["Our DFT code projects the states on free atoms' orbitals, made orthogonal by Löwdin's method, and our own script averages over energy, so counts and shares are approximate.", "A shell's centre is the mean energy of the middle 80% of its filled states, over all its element's atoms, and its marks are the means around their 10% and 90% points. Its count includes its share of the bonds, so a formally empty shell has one too.", "Energies are from the Fermi level, and states are counted down to −12 eV, or −17 for Sn 5s and Sn 5p. A shell may have gaps between its marks, so its centre is a mean and needn't be a level. Weight in a distant band can pull a mark far out, and the centre too.", "Densities of states are of both spins, and are converged to about 5%, except beside narrow peaks and in dips. Those at the Fermi level are averaged over about 0.1 eV, so beside a steep edge they take in its tail.", "The rest of the states lies in shells that aren't named, such as most elements' outer s, or in no orbital, as between the atoms. Most metals' empty p shells aren't projected on, so their neighbours' counts and shares take in part of that weight.", "The empty d shell of Ca is projected on for the shares, and not for the counts.", "The d shell of Ca is wide enough to take in part of the neighbours' states, so its weight at the Fermi level can be too high.", "These states are calculated without spin–orbit coupling, which would split Pt 5d and Sn 5p."], "values": {"filled_shells": {"Pt 5d": {"electrons_per_atom": 9.1, "centre_eV": -3.62, "lower_mark_eV": -5.1, "upper_mark_eV": -2.0}, "Cu 3d": {"electrons_per_atom": 9.8, "centre_eV": -3.13, "lower_mark_eV": -3.9, "upper_mark_eV": -2.5}, "Sn 5s": {"electrons_per_atom": 1.5, "centre_eV": -7.85, "lower_mark_eV": -10.1, "upper_mark_eV": -2.2}, "Sn 5p": {"electrons_per_atom": 3.0, "centre_eV": -3.32, "lower_mark_eV": -6.4, "upper_mark_eV": -0.5}}, "states_at_the_fermi_level_per_eV_per_atom": 0.4, "mean_states_per_eV_per_atom_in_ranges_from_the_fermi_level": {"−1.5 to 0 eV": 0.47, "−0.3 to 0 eV": 0.44, "0 to 0.3 eV": 0.4, "0 to 1.5 eV": 0.35}, "shares_at_the_fermi_level_percent": {"Sn 5p": 46, "Pt 5d": 19, "Ca 3d": 18, "Sn 5s": 4, "Cu 3d": 3, "the rest": 10}, "states_at_the_fermi_level_per_eV_per_atom_of_its_element": {"Ca 3d": 0.36, "Pt 5d": 0.25, "Cu 3d": 0.12, "Sn 5s": 0.041, "Sn 5p": 0.46}}, "structure": {"cell": {"a": 4.522, "c": 10.795}, "sites": [["Ca", "2g", 0, 0.5, 0.2398], ["Pt", "1a", 0, 0, 0], ["Pt", "2g", 0, 0.5, 0.6324], ["Cu", "1b", 0.5, 0.5, 0], ["Sn", "1c", 0.5, 0.5, 0.5], ["Sn", "1d", 0, 0, 0.5], ["Sn", "2g", 0, 0.5, 0.8744]], "relaxed_in": "r²SCAN", "starting_structure": "a calculated one from the Alexandria database"}, "ground_state": {"method": "r²SCAN", "program": "our DFT code", "energy_above_hull_meV_per_atom": 64, "magnetic_order": "none"}, "notes_on_the_results": {"notes": ["Within 1.5 eV of the Fermi level the density of states, per eV and atom and averaged over about 0.1 eV, is highest (0.51) at −0.55 eV. Within 1.5 eV of the Fermi level it is lowest (0.29) at +1.45 eV."]}, "run_times": {"this_property": ["Our DFT code, r²SCAN single point with density of states, 2 runs (10 atoms, 256 k-points, 1,350-point k-mesh for the density of states): 28 to 41 s each on 16 vCPUs (AMD EPYC).", "Of these, the runs added for the analysis of the shells (methods run: r²SCAN) used 11 vCPU-minutes.", "Of these, the runs added for the analysis of the Fermi level (methods run: r²SCAN) used 7.5 vCPU-minutes.", "A calculation may also rest on runs that weren't added for it."]}}